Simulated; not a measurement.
{"formula": "LaAlO3", "space_group": "R-3c", "property": "point defect", "of": {"defect": "O vacancy"}, "method": {"name": "HSE06 supercell at one k-point, with the atoms relaxed from where r²SCAN left them after a search in PBEsol, and corrected for its size, with r²SCAN's changes of energy in a larger supercell of 200 atoms", "program": "VASP 6.6.1, with our DFT code for the band gap and the permittivities, and pydefect 0.10.1 for the correction", "known_error": "Seven anion vacancies' levels were 0.5 eV from measured ones on average; those tests had no larger supercell and no relaxation in the hybrid."}, "notes": ["Charges from +2 to 0 were calculated, in a supercell of 80 atoms whose images lie 10.7 Å apart. There, at one mean-value k-point, away from Γ, VASP relaxed six defect structures with PBEsol, and then, with r²SCAN, the best at each charge that the defect held. A relaxation stops, often at its first step in the second functional, once it is predicted to gain under 4 meV more in the first or 8 meV in the second, and that gain is counted. One that runs out of steps may have up to 50 meV left. The size correction (after Kumagai and Oba) uses a static permittivity of 26 to 29 by axis.", "The remaining notes are on the crystal's structure and ground state.", "The gap in r²SCAN is typically 20 to 30% too narrow, by our tests."], "caution": "Some of these results are doubtful; see the notes after them.", "values": {"host_band_gap_eV": 5.43, "stable_charges": [2, 1, 0], "further_charges_may_be_stable": true, "transition_levels": [{"charges": "+2/+1", "above_valence_band_eV": 3.55, "below_conduction_band_eV": 1.89}, {"charges": "+1/0", "above_valence_band_eV": 3.93, "below_conduction_band_eV": 1.5}], "capture_of_a_carrier": {"charge_before": 1, "captures": "hole", "zero_phonon_line_eV": 3.55, "relaxation_energy_eV": 1.16, "mean_phonon_energy_meV": 63, "huang_rhys_factor": 18.4, "classical_barrier_to_nonradiative_capture_eV": 1.22, "emission_peak_if_radiative_eV": 2.38, "emission_width_at_300_K_eV": 0.7}}, "structure": {"cell": {"a": 5.368, "c": 13.11}, "sites": [["La", "6a", 0, 0, 0.25], ["Al", "6b", 0, 0, 0], ["O", "18e", 0.4704, 0, 0.25]], "relaxed_in": "r²SCAN", "starting_structure": "a measured one from the Crystallography Open Database"}, "ground_state": {"method": "r²SCAN", "program": "our DFT code", "energy_above_hull_meV_per_atom": 0, "magnetic_order": "none"}, "notes_on_the_results": {"notes": ["VASP then relaxed the perfect cell and three of the defect's structures in HSE06, on the same lattice. The perfect cell's atoms moved by up to 0.03 Å, which gained 0.05 eV, and the defect's structures were given the same moves beforehand. The valence-band top is the perfect cell's highest level, moved by r²SCAN's step from its k-point to the true top. The gap of 5.43 eV is HSE06's by our DFT code on r²SCAN's structure, plus the 0.12 eV by which relaxing widened it at the cell's k-point.", "With r²SCAN, VASP also relaxed the states that are stable or nearly so in a larger supercell, of 200 atoms whose images lie 14.2 Å apart, and corrected them likewise. That changed their energies by −0.23 eV at +2, −0.05 eV at +1 and +0.02 eV at 0. HSE06 wasn't run in that cell, and its energies at those charges are given the same changes. A still larger cell might move a level by up to as much again, either way.", "As the Fermi level rises through the gap, the defect's charge goes from +2 to +1, then 0. (+2/+1) lies 3.55 eV above the valence-band top and 1.89 eV below the conduction-band bottom. (+1/0) lies 3.93 eV above the valence-band top and 1.50 eV below the conduction-band bottom. No negative state was found to be stable in the gap.", "Counting from the valence-band top, the study from r²SCAN's energies, in HSE06's gap of 5.31 eV on r²SCAN's structure, has (+2/+1) at 3.50 eV; (+1/0) at 3.95 eV.", "At a charge of +2, its 2 nearest Al (at first 1.91 Å away) move about 0.2 Å outwards. At a charge of +1, with one unpaired electron and 39% of the atoms' spin on three La, its 2 nearest Al (at first 1.91 Å away) move about 0.1 Å outwards. At a charge of 0, its 2 nearest Al (at first 1.91 Å away) move by under 0.05 Å on average.", "The defect's own relaxation in HSE06 gained 0.02 eV at +2, 0.01 eV at +1 and 0.02 eV at 0.", "At a charge of +1 the defect can capture a hole from the valence-band top, which frees 3.55 eV. The atoms then move, by 2.3 amu^½ Å in mass-weighted distance, and give 1.16 eV to phonons, so the emission peaks at 2.38 eV. Of that relaxation, 0.38 eV is the correction for the cell's size, mostly for the ions' polarisation beyond it. The motion and its forces are only those within the cell. By the forces that set off that motion, the phonons' mean energy is 63 meV, and so the Huang–Rhys factor is 18. That makes the band 0.64 eV wide at half its height in the cold, and 0.70 eV at 300 K. The two states' parabolas cross 1.2 eV up, which is the classical barrier to capture without light. Any error in HSE06's gap passes into these energies. Stiff modes rule the phonons' mean energy, so the Huang–Rhys factor is a lower bound. In our one test, HSE06 put the emission of C in GaN 0.6 eV too low.", "Much of the conduction-band bottom lies on La, whose 4f levels r²SCAN misplaces, so the defect's levels are less sure than usual. No run was made at a negative charge, since the search stops where PBEsol shows no level of the defect's own for more electrons, so such a state isn't ruled out.", "HSE06 often makes so wide a gap too narrow, by a few tenths of an eV or, in the widest, by over 2 eV, so levels may lie further from one edge or both than is given, and one just inside the true gap may be missed."]}, "run_times": {"this_property": ["Our DFT code, r²SCAN single point (10 atoms, 108 k-points): 4 s on 4 vCPUs (AMD EPYC).", "Our DFT code, HSE06 single point with band energies (10 atoms, 4×4×4 k-mesh, bands at 1 k-point): 13 s on 16 vCPUs (AMD EPYC).", "Our DFT code, r²SCAN single point with band energies (10 atoms, 6×6×6 k-mesh, bands at 4 k-points): 5 s on 4 vCPUs (AMD EPYC).", "Our DFT code, r²SCAN DFPT Γ-point phonons, permittivity and Born charges with their ground state (10 atoms, 108 k-points, further k-points of its own for the field's response): 20 s on 16 vCPUs (Intel Xeon).", "pydefect, finite-size charge corrections, 11 runs: 2 to 3 s each on 4 vCPUs, summing to 26 s.", "Its runs, timed or not, include those on the perfect crystal, and the semilocal search for the defect's structures."]}}